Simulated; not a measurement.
{"formula": "C18H24CuN12O10V2", "space_group": "P-1", "property": "orbital make-up of the electronic states", "method": {"name": "r²SCAN+rVV10, with Löwdin's projections of the states", "program": "our DFT code", "known_error": "In our tests on 61 crystals, our DFT code and VASP agreed within 0.05 eV on a centre and 1 point on a share nine times in ten, but another choice of orbitals often changes a share by 10 to 60% of itself, and typically moves a centre by 0.1 eV, or by 0.3 for an early metal's d and 0.7 for a metal's p."}, "notes": ["Our DFT code projects the states on free atoms' orbitals, made orthogonal by Löwdin's method, and our own script averages over energy, so counts and shares are approximate.", "A shell's centre is the mean energy of the middle 80% of its filled states, over all its element's atoms, and its marks are the means around their 10% and 90% points. Its count includes its share of the bonds, so a formally empty shell has one too.", "Energies are from the valence-band top, and states are counted down to −12 eV. A shell may have gaps between its marks, so its centre is a mean and needn't be a level. Weight in a distant band can pull a mark far out, and the centre too.", "The shares of the highest filled and the lowest empty state are means over any states that are degenerate with them. Those within 0.3 eV can differ, since a flatter band nearby can outweigh that state.", "The rest of the states lies in shells that aren't named, such as most elements' outer s, or in no orbital, as between the atoms. Most metals' empty p shells aren't projected on, so their neighbours' counts and shares take in part of that weight.", "The remaining notes are on the crystal's structure and ground state.", "Without a U, the gap in r²SCAN+rVV10 of a compound with moments on an open d shell can be several times too narrow.", "r²SCAN+rVV10 can choose the wrong magnetic order, or give one to a crystal that really has none."], "caution": "Some of these results are doubtful; see the notes after them.", "values": {"filled_shells": {"Cu 3d": {"electrons_per_atom": 9.3, "centre_eV": -2.1, "lower_mark_eV": -4.5, "upper_mark_eV": -0.6}, "V 3d": {"electrons_per_atom": 3.0, "centre_eV": -3.67, "lower_mark_eV": -5.9, "upper_mark_eV": -1.9}, "C 2p": {"electrons_per_atom": 2.7, "centre_eV": -5.46, "lower_mark_eV": -10.2, "upper_mark_eV": -1.0}, "O 2p": {"electrons_per_atom": 4.4, "centre_eV": -3.71, "lower_mark_eV": -6.2, "upper_mark_eV": -0.4}, "N 2p": {"electrons_per_atom": 3.6, "centre_eV": -5.87, "lower_mark_eV": -10.8, "upper_mark_eV": -2.2}, "H 1s": {"electrons_per_atom": 0.6, "centre_eV": -7.52, "lower_mark_eV": -10.8, "upper_mark_eV": -5.3}}, "shares_within_0.3_eV_of_the_valence_band_top_percent": {"O 2p": 66, "Cu 3d": 14, "N 2p": 10, "C 2p": 3, "V 3d": 1, "H 1s": 1, "the rest": 5}, "shares_within_0.3_eV_of_the_conduction_band_bottom_percent": {"Cu 3d": 59, "N 2p": 24, "C 2p": 2, "H 1s": 1, "the rest": 13}, "shares_of_the_highest_filled_state_percent": {"N 2p": 36, "Cu 3d": 29, "O 2p": 17, "C 2p": 3, "H 1s": 1, "the rest": 14}, "shares_of_the_lowest_empty_state_percent": {"Cu 3d": 59, "N 2p": 24, "C 2p": 2, "H 1s": 1, "the rest": 14}, "other_spins_edge_below_the_valence_band_top_eV": 0.21, "other_spins_edge_above_the_conduction_band_bottom_eV": 0.94, "top_and_bottom_have_opposite_spins": true}, "structure": {"cell": {"a": 8.289, "b": 8.825, "c": 9.871, "alpha": 86.71, "beta": 66.51, "gamma": 88.26}, "sites": [["Cu", "1a", 0, 0, 0], ["V", "2i", 0.1773, 0.2169, 0.6071], ["C", "2i", 0.0305, 0.1728, 0.2396], ["C", "2i", 0.0885, 0.3172, 0.0411], ["C", "2i", 0.0977, 0.4064, 0.1467], ["C", "2i", 0.316, 0.8497, 0.042], ["C", "2i", 0.374, 0.4621, 0.6953], ["C", "2i", 0.3739, 0.9296, 0.8158], ["C", "2i", 0.4568, 0.732, 0.3952], ["C", "2i", 0.4685, 0.5123, 0.2971], ["C", "2i", 0.4903, 0.8197, 0.9623], ["O", "2i", 0.0094, 0.6891, 0.4341], ["O", "2i", 0.0819, 0.1485, 0.7746], ["O", "2i", 0.1116, 0.4148, 0.5829], ["O", "2i", 0.1944, 0.0703, 0.4728], ["O", "2i", 0.353, 0.0846, 0.4989], ["N", "2i", 0.0467, 0.1719, 0.1007], ["N", "2i", 0.0614, 0.3127, 0.2707], ["N", "2i", 0.2456, 0.9188, 0.9492], ["N", "2i", 0.3644, 0.6358, 0.3542], ["N", "2i", 0.3827, 0.324, 0.6342], ["N", "2i", 0.476, 0.1292, 0.1803], ["H", "2i", 0.0056, 0.9218, 0.6802], ["H", "2i", 0.0415, 0.3398, 0.3766], ["H", "2i", 0.1089, 0.3455, 0.9281], ["H", "2i", 0.1247, 0.5253, 0.1448], ["H", "2i", 0.2367, 0.828, 0.158], ["H", "2i", 0.2332, 0.6484, 0.3731], ["H", "2i", 0.2569, 0.5318, 0.7284], ["H", "2i", 0.3629, 0.9754, 0.7161], ["H", "2i", 0.3578, 0.1252, 0.2688], ["H", "2i", 0.4061, 0.8383, 0.4457], ["H", "2i", 0.4091, 0.2305, 0.0057], ["H", "2i", 0.4229, 0.4185, 0.2572]], "relaxed_in": "r²SCAN+rVV10", "starting_structure": "a measured one from the Crystallography Open Database"}, "ground_state": {"method": "r²SCAN+rVV10", "program": "our DFT code", "energy_above_hull_meV_per_atom": 336, "magnetic_order": "ferromagnetic", "kind_of_order_is_decided_in_this_method": false}, "notes_on_the_results": {"notes": ["What a shell has below the lowest energy that is counted, as in the 2s bands of N, O and F, is left out, so its count can be short. That limit may run through a band here, so the marks and centres of C 2p, N 2p and H 1s may depend on it.", "The remaining notes are on the crystal's structure and ground state.", "The magnetic order is undecided, since the lowest states are too close to rank with confidence. The spins lie 8.3 Å or more apart and hardly couple, so they would be paramagnetic at all but the lowest temperatures."]}, "run_times": {"this_property": ["Our DFT code, r²SCAN+rVV10 single point with density of states (67 atoms, 36 k-points, 336-point k-mesh for the density of states, spin-polarised): 12 min on 16 vCPUs (Intel Xeon)."]}}